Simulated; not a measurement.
{"formula": "MnCr3O8", "space_group": "Cmc2_1", "property": "Bader charges", "method": {"name": "r²SCAN+U (U = 1.7 eV on Mn and 1 eV on Cr), with Bader's analysis of the density", "program": "our DFT code", "known_error": "In our tests on over 100 crystals, our DFT code's and VASP's mean charges of an element differed by 0.01 e in the median, and by about 0.3 e at most, in perchlorates, where our DFT code's match a calculation with all the electrons."}, "notes": ["Sites are numbered by element in the order of the structure's list, and are given only where an element's atoms differ by 0.05 e or more.", "A Bader charge is not an oxidation state: in a salt it's usually smaller, and in an alloy it also counts how the atoms share the space.", "Our own script averages the atoms' charges, and gives any maximum of the density on a bond between two like atoms of a non-metal or metalloid to those atoms.", "The remaining notes are on the crystal's structure and ground state.", "In our tests on oxides, the gap in r²SCAN with a U missed measured ones by 0.5 eV on average, and was about as often too wide as too narrow.", "r²SCAN+U can choose the wrong magnetic order, or give one to a crystal that really has none."], "values": {"mean_charges_e": {"Mn": 2.02, "Cr": 2.05, "O": -1.02}, "charges_of_unlike_sites_e": {"O1": -0.98, "O2": -1.05, "O3": -1.06, "O4": -1.02, "O5": -0.99, "O6": -1.04}, "mean_basin_volumes_Å3": {"Mn": 6.8, "Cr": 7.0, "O": 12.1}}, "structure": {"cell": {"a": 5.772, "b": 9.921, "c": 8.716}, "sites": [["Mn", "4a", 0, 0.1599, 0], ["Cr", "4a", 0, 0.3285, 0.2609], ["Cr", "8b", 0.2486, 0.4166, 0.7821], ["O", "4a", 0, 0.0246, 0.1482], ["O", "4a", 0, 0.1753, 0.386], ["O", "4a", 0, 0.3227, 0.8715], ["O", "4a", 0, 0.4968, 0.1739], ["O", "8b", 0.2143, 0.2362, 0.1372], ["O", "8b", 0.2421, 0.0785, 0.8789]], "relaxed_in": "r²SCAN+U (U = 1.7 eV on Mn and 1 eV on Cr)", "starting_structure": "a calculated one from the Materials Project"}, "ground_state": {"method": "r²SCAN+U", "program": "our DFT code", "energy_above_hull_meV_per_atom": 121, "magnetic_order": "ferromagnetic"}, "run_times": {"this_property": ["Our DFT code, r²SCAN+U single point with Bader charges (24 atoms, 180 k-points, spin-polarised): 68 s on 16 vCPUs (AMD EPYC)."]}}